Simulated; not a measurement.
{"step": "CH3CO* → CH3* + CO*", "face": "Pt(111)", "about": "Part of a network of reactions for the thermal atomic layer deposition of Pt on itself. The slab was cut from the crystal at rev-vdW-DF2's lattice (a = 3.954 Å), and is 6.8 Å thick, with its lowest 50% of atoms held. In rev-vdW-DF2's tests of this slab with Cl, CO and an adatom, a finer k-mesh than the energies' moved an energy of adsorption by up to 0.02 eV (1.5%), a wider cell (where the site was the same) by 0.03 eV (1.7%), and more held layers by 0.04 eV (2.7%), where the percentages are of those energies' mean size.", "method": "Plane-wave PAW DFT in our DFT code. rev-vdW-DF2 made the structures and vibrations, from starts that learned potentials proposed, and r²SCAN+rVV10, optB88-vdW and RPBE are single points on those structures. optB88-vdW is close kin to rev-vdW-DF2, so their agreement shows little, and RPBE has no dispersion, so it binds large fragments too weakly. A star marks what is adsorbed. Each fragment is alone in its cell on a clean face, where a film that grows is crowded and rough. Energies are electronic, with no zero-point energy unless they say so. The slab is Pt76, with its lowest 38 atoms held, in a cell of 1.29 nm² by 25 Å, with a dipole correction. Its k-mesh is 2×2 shifted for structures and 3×3 shifted for energies, which are extrapolated from a Gaussian smearing of 0.2 eV. Each energy had a search for lower electronic states. rev-vdW-DF2's also tested for a magnet, and the other methods have spin only where it found one. Wavenumbers are with the slab held still, so by the reduced mass the stretch of a bond to one of its atoms is too low, by up to about half where that atom is much the lighter. Reactants and products are each at their lowest found, and apart, from runs that aren't among those timed here. Atoms count as bonded within 1.22 times the sum of their covalent radii plus 0.1 Å, and hollows of different stacking aren't told apart.", "search": "The learned potential PET-MAD began 18 scans and 40 guesses with the bonds half made, and refined the lowest, which it also tried at 24 other places. Another learned potential climbed from 32 copies of the lowest tops. DFT tried 3 of the lowest paths, and a lower one may exist. Moves between sites and conformers are taken to be faster than the step. One calculator jumped between all these structures, which is the likely cause of any warning on its trajectory's energy.", "known_errors": ["Against 15 barriers of small molecules on Ru, Rh, Ir and NiAl, derived from measurements (three are those of functionals that match molecular beams, one of them RPBE), the mean absolute error was 0.41 eV (46% of the mean size) in rev-vdW-DF2, 0.50 (55%) in r²SCAN+rVV10, 0.35 (39%) in optB88-vdW and 0.16 (18%) in RPBE. On average rev-vdW-DF2 put the 7 from the gas 0.56 eV (77%) too low, the 5 splittings on the surface 0.29 eV (31%) too low and the 3 recombinations 0.28 eV (22%) too high. In rev-vdW-DF2, 29 differences between them of over 0.2 eV (0.87 on average) were 58% off, and 86% had the right sign. So rev-vdW-DF2 missed our pass mark (0.2 eV and 25%, with differences under 50% off and 85% right in sign). RPBE met it. Trends between faces are barely tested. No measured case had a halogen, a precursor or a large ligand, or was on Mo or a silicide.", "A random 162 steps were searched again on PET-MAD alone, about three times as hard and from another seed. In rev-vdW-DF2 its top was over 0.1 eV lower (about 14% of a typical barrier) in 24, and that much higher in 11. Only 10 of the lower ones were converged saddles that lead to the products, and those were at most 0.5 eV lower.", "As a test of the program alone, VASP made r²SCAN+rVV10 single points on the same structures for 1099 steps of smaller fragments without spin. Its barriers differed from our DFT code's by a mean 0.004 eV (0.6% of their mean size), and by at most 0.03."], "outcome": "The top is a saddle that was converged on DFT's forces, with a negative curvature along its mode. DFT relaxations from its two sides gave the structures before and after it. Those could stop at 0.05 eV/Å, so either may be a shelf and no true minimum.", "top_above_the_reactants_eV": {"rev-vdW-DF2": 1.34, "r²SCAN+rVV10": 1.38, "optB88-vdW": 1.38, "RPBE": 1.35, "range": "0.04 eV, 3% of their mean size (0.04 eV without RPBE)"}, "reaction_energy_eV": {"rev-vdW-DF2": -0.53, "r²SCAN+rVV10": -0.59, "optB88-vdW": -0.52, "RPBE": -0.55, "range": "0.07 eV, 13% of their mean size (0.07 eV without RPBE)", "signs": "agree"}, "rates": {"about": "By transition-state theory, at kT/h over the highest in free energy of the top and the two sides, with no tunnelling, diffusion or count of equivalent paths. Where two fragments meet, a constant is per site, and is to be multiplied by both coverages. The adsorbate's atoms vibrate harmonically on a rigid slab, with imaginary modes and those under 50 cm⁻¹ raised to that, which understates the entropy of what is loosely bound.", "°C": [200, 300, 400], "forward": {"rev-vdW-DF2_zero_point_change_to_the_top_eV": -0.11, "rev-vdW-DF2_prefactor_over_the_top_at_300_°C_per_s": "6.3e+12", "log10_rate_constant_per_s": {"rev-vdW-DF2": [-0.4, 2.0, 3.7], "r²SCAN+rVV10": [-0.7, 1.7, 3.4], "optB88-vdW": [-0.8, 1.7, 3.4], "RPBE": [-0.5, 1.9, 3.6], "range": [0.4, 0.3, 0.3], "range_without_RPBE": [0.4, 0.3, 0.3]}}, "backward": {"rev-vdW-DF2_zero_point_change_to_the_top_eV": -0.03, "rev-vdW-DF2_prefactor_over_the_top_at_300_°C_per_s": "1.7e+12", "log10_rate_constant_per_s": {"rev-vdW-DF2": [-7.4, -4.0, -1.6], "r²SCAN+rVV10": [-8.4, -4.8, -2.3], "optB88-vdW": [-7.7, -4.2, -1.8], "RPBE": [-7.8, -4.3, -1.8], "range": [1.0, 0.8, 0.7], "range_without_RPBE": [1.0, 0.8, 0.7]}}}, "in_rev-vdW-DF2": {"apart": {"CH3CO*": "C to 1 Pt; O to 1 Pt", "CH3*": "C to 1 Pt", "CO*": "C to 3 Pt"}, "along_the_path": {"before": {"eV_against_the_top_on_the_structures_mesh": -1.29, "parting_C1–C5_Å": 1.51, "bonded": "C to 1 Pt"}, "top": {"eV_against_the_top_on_the_structures_mesh": 0.0, "parting_C1–C5_Å": 1.96, "bonded": "C to 1 Pt (×2); H to 1 Pt"}, "after": {"eV_against_the_top_on_the_structures_mesh": -1.69, "parting_C1–C5_Å": 3.31, "bonded": "C to 1 Pt (×2)"}}, "at_the_top": {"bonds_to_the_slab_Å": {"C1–Pt(s)": [2.25], "H3–Pt(s)": [1.95], "C5–Pt(s)": [1.93]}, "own_bonds_Å": {"C1–H2": 1.09, "C1–H3": 1.16, "C1–H4": 1.09, "C5–O6": 1.17}, "bader_charge_e": -0.01, "bader_charges_e": {"C1": -0.19, "H2": 0.08, "H3": 0.08, "H4": 0.08, "C5": 1.03, "O6": -1.08}, "work_function_eV": {"clean": 5.95, "with_it": 5.68}, "d_band_centre_of_the_bonded_atoms_when_clean_eV": -2.18, "largest_move_of_a_slab_atom_Å": 0.16, "wavenumbers_cm-1": "658i 40 121 126 268 340 359 415 458 729 790 1174 1284 1366 1862 2389 3002 3108", "structure_Å": "C1 0.00 0.00 2.33; H2 -0.91 -0.17 2.91; H3 -0.12 1.09 1.96; H4 0.93 0.03 2.92; C5 0.22 -1.93 2.05; O6 0.29 -2.48 3.08; Pt(s) -0.06 0.44 0.13; Pt(s) 0.27 -2.29 0.16"}}, "run_times": ["a search for a fragment's poses with the learned potential PET-MAD (82 atoms): 384 s on 16 vCPUs (AMD EPYC).", "a search for a step's saddles with the learned potential PET-MAD (82 atoms): 1,560 s on 16 vCPUs (AMD EPYC).", "rev-vdW-DF2 search for a saddle and its ends in our DFT code, with the learned potential PET-MAD choosing the steps (82 atoms): 1,858 s on 16 vCPUs (Intel Xeon).", "rev-vdW-DF2 relaxation of a slab in our DFT code (76 atoms): 85 s on 16 vCPUs (Intel Xeon).", "rev-vdW-DF2 single point on a slab in our DFT code, with a search for lower electronic states, 3 runs (76 to 82 atoms): 26 to 1,054 s each on 16 vCPUs (AMD EPYC, Intel Xeon).", "r²SCAN+rVV10 single point on a slab in our DFT code, with a search for lower electronic states, 2 runs (76 to 82 atoms): 201 to 1,069 s each on 16 vCPUs (AMD EPYC, Intel Xeon).", "optB88-vdW single point on a slab in our DFT code, with a search for lower electronic states, 2 runs (76 to 82 atoms): 106 to 276 s each on 16 vCPUs (AMD EPYC, Intel Xeon).", "RPBE single point on a slab in our DFT code, with a search for lower electronic states, 2 runs (76 to 82 atoms): 52 to 88 s each on 16 vCPUs (AMD EPYC, Intel Xeon).", "searches for saddles and their ends with a learned potential, and not DFT (82 atoms): 18 s on one shared H100.", "rev-vdW-DF2 force constants of an adsorbate by finite differences in our DFT code (82 atoms): 946 s on 16 vCPUs (AMD EPYC)."]}